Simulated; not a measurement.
{"formula": "V4SbSe8", "space_group": "I-4m2", "property": "Mössbauer parameters", "of": {"nucleus": "121Sb"}, "method": {"name": "r²SCAN", "program": "dft", "known_error": "In our tests its isomer shifts missed 16 measured ones by 0.5 mm/s on average, and its quadrupole couplings missed 83 measured ones of various elements, three of them Sb's, by 10% in the median."}, "notes": ["The parameters are for atoms at rest. Velocities are for the γ ray of 37.13 keV. The coupling is eQVzz, for the ground level's tabulated quadrupole moment Q of −543 mb (Stone, IAEA, INDC(NDS)-0833, 2021).", "The hyperfine field rests on the calculated magnetic order, leaves out its orbital and dipolar parts, and isn't given as a value. At Sb in Pd₂MnSb it was 15% too large (Phys. Rev. C 13, OSTI 7362589).", "The isomer shift is against InSb, from the density at the nucleus by a straight line that is fitted to the measured shifts of 16 sites. In our tests that line put InSb itself at +0.47 mm/s, and not at zero. How well it ranks similar crystals hasn't been tested.", "Spin–orbit coupling is left out, which can move the gradients at and beside Sb. In our tests it moved some heavy elements' by next to nothing, and Bi's in Bi₂Se₃ by over half.", "The gradients are those of the magnetic state, whose order, uneven filling of the orbitals or slight distortion can give a site a gradient or an asymmetry that the structure's symmetry forbids.", "The remaining notes are on the crystal's structure and ground state.", "Without a U, r²SCAN can turn an insulating sulfide or selenide with moments into a metal, as r²SCAN did GaV₄S₈ in our tests, though most such metals had no gap in HSE06 either.", "r²SCAN can give a metal moments that are too large, or that the real one lacks, and can choose the wrong order."], "structure": {"cell": {"a": 7.605, "c": 10.323}, "sites": [["V", "8i", 0.2257, 0, 0.3983], ["Sb", "2a", 0, 0, 0], ["Se", "8i", 0.2376, 0, 0.633], ["Se", "8i", 0.2897, 0, 0.1408]], "relaxed_in": "r²SCAN", "starting_structure": "a calculated one from the Alexandria database"}, "values": {"sites": {"Sb": {"isomer_shift_mm_per_s": -3.9, "quadrupole_coupling_mm_per_s": null, "contact_hyperfine_field_T": null}}}, "ground_state": {"method": "r²SCAN", "program": "dft", "energy_above_hull_meV_per_atom": 39, "magnetic_order": "ferromagnetic"}, "notes_on_the_results": {"notes": ["At Sb the calculation gives a quadrupole coupling eQVzz of +0.01 mm/s, from Vzz = −0.029 along c and η = 0 (a coarser mesh of k-points changes it by 0.02 mm/s), with Vzz in 10²¹ V/m². The mesh changes the quadrupole coupling by more than its size, so it isn't given as a value.", "At Sb the calculation gives a contact hyperfine field of −41.5 T, counted as positive along the crystal's net spin moment.", "By Löwdin's projections, Sb's valence shell holds 1.75 s and 2.57 p electrons, of which the p orbital along the axis of Vzz holds 0.86 electrons, and the two across it 0.85 each on average. These counts move charge from anions to cations, so they compare only between sites with like neighbours, and to about 0.03 electron. In our tests an imbalance of under 0.2 electron followed the gradient poorly. In a few test crystals an s electron was worth about −19 mm/s of shift, and a p electron +1.", "The remaining notes are on the crystal's structure and ground state.", "The crystal's relaxation began in space group F-43m with 13 atoms in the primitive cell, and didn't keep that symmetry."]}, "run_times": {"this_property": ["r²SCAN single point with electric field gradients, 2 runs (13 atoms, spin-polarised): 44 s (7×7×7 k-mesh) and 74 s (9×9×9 k-mesh) on 16 vCPUs (AMD EPYC).", "r²SCAN single point (13 atoms, 7×7×7 k-mesh, spin-polarised): 58 s on 16 vCPUs (AMD EPYC).", "Together these used 47 vCPU-minutes."]}}